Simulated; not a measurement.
{"formula": "Cr4OF11", "space_group": "P-1", "property": "electric field gradients and quadrupole couplings", "method": {"name": "r²SCAN+U (U = 1 eV on Cr)", "program": "dft", "known_error": "In our tests on 74 crystals, none a known magnet or with a U, 83 quadrupole couplings lay typically 10% from the measured ones, but small ones can be far off, and in four salts with nearly degenerate d orbitals Fe's Mössbauer splittings were mostly 1.6 to 3 times too large."}, "notes": ["The gradients are for atoms at rest. Vzz is the tensor's principal value of largest size. A coupling is the size of eQVzz/h, for the isotope's tabulated quadrupole moment Q (Stone, IAEA, INDC(NDS)-0833, 2021). A site's number counts its element's sites in the structure's order.", "The gradients are those of the magnetic state, whose order, uneven filling of the orbitals or slight distortion can give a site a gradient or an asymmetry that the structure's symmetry forbids. Where it makes a site's atoms differ, the largest is given. An NQR line leaves out the hyperfine field of that order, which would split it.", "The remaining notes are on the crystal's structure and ground state.", "In our tests on five chlorides and bromides, the gap in r²SCAN with a U was up to 1.5 eV too narrow. We have tested no fluoride, whose gap may be several eV too narrow.", "r²SCAN+U can choose the wrong magnetic order, or give one to a crystal that really has none."], "caution": "Some of these results are doubtful; see the notes after them.", "values": {"sites": {"Cr1": {"Vzz_1e21_V_per_m2": -0.29, "asymmetry": 0.89, "isotope": "53Cr", "quadrupole_coupling_size_MHz": 1.05, "highest_NQR_line_MHz": 0.592}, "Cr2": {"Vzz_1e21_V_per_m2": -1.22, "asymmetry": 0.24, "isotope": "53Cr", "quadrupole_coupling_size_MHz": 4.43, "highest_NQR_line_MHz": 2.23}, "Cr3": {"Vzz_1e21_V_per_m2": 4.54, "asymmetry": 0.74, "isotope": "53Cr", "quadrupole_coupling_size_MHz": 16.5, "highest_NQR_line_MHz": 8.95}, "Cr4": {"Vzz_1e21_V_per_m2": 4.53, "asymmetry": 0.7, "isotope": "53Cr", "quadrupole_coupling_size_MHz": 16.4, "highest_NQR_line_MHz": 8.86}, "Cr5": {"Vzz_1e21_V_per_m2": -0.69, "asymmetry": 0.37, "isotope": "53Cr", "quadrupole_coupling_size_MHz": 2.52, "highest_NQR_line_MHz": 1.29}, "O": {"Vzz_1e21_V_per_m2": -10.7, "asymmetry": 0.94, "Vzz_axis": "along a", "isotope": "17O", "quadrupole_coupling_size_MHz": 6.65, "highest_NQR_line_MHz": 1.77}, "F1": {"Vzz_1e21_V_per_m2": 12.6, "asymmetry": 0.34}, "F2": {"Vzz_1e21_V_per_m2": 13.5, "asymmetry": 0.31}, "F3": {"Vzz_1e21_V_per_m2": 12.8, "asymmetry": 0.38}, "F4": {"Vzz_1e21_V_per_m2": 13.3, "asymmetry": 0.31}, "F5": {"Vzz_1e21_V_per_m2": 12.7, "asymmetry": 0.34}, "F6": {"Vzz_1e21_V_per_m2": 11.8, "asymmetry": 0.21}, "F7": {"Vzz_1e21_V_per_m2": 13.3, "asymmetry": 0.31}, "F8": {"Vzz_1e21_V_per_m2": 13.5, "asymmetry": 0.31}, "F9": {"Vzz_1e21_V_per_m2": 12.7, "asymmetry": 0.34}, "F10": {"Vzz_1e21_V_per_m2": 12.8, "asymmetry": 0.37}, "F11": {"Vzz_1e21_V_per_m2": 11.8, "asymmetry": 0.21}}}, "structure": {"cell": {"a": 4.929, "b": 5.218, "c": 16.343, "alpha": 84.72, "beta": 81.33, "gamma": 61.81}, "sites": [["Cr", "1a", 0, 0, 0], ["Cr", "1h", 0.5, 0.5, 0.5], ["Cr", "2i", 0.111, 0.141, 0.6284], ["Cr", "2i", 0.2406, 0.2727, 0.2548], ["Cr", "2i", 0.3796, 0.3675, 0.8734], ["O", "2i", 0.1948, 0.5659, 0.3132], ["F", "2i", 0.0585, 0.6838, 0.9369], ["F", "2i", 0.0919, 0.0988, 0.346], ["F", "2i", 0.0882, 0.72, 0.4698], ["F", "2i", 0.1655, 0.5229, 0.7776], ["F", "2i", 0.1566, 0.1504, 0.9039], ["F", "2i", 0.3036, 0.9488, 0.1895], ["F", "2i", 0.3452, 0.3453, 0.5958], ["F", "2i", 0.3424, 0.9675, 0.7196], ["F", "2i", 0.41, 0.7809, 0.0305], ["F", "2i", 0.4006, 0.41, 0.1566], ["F", "2i", 0.4361, 0.8169, 0.5633]], "relaxed_in": "r²SCAN+U (U = 1 eV on Cr)", "starting_structure": "a calculated one from the Alexandria database"}, "ground_state": {"method": "r²SCAN+U", "program": "dft", "energy_above_hull_meV_per_atom": 28, "magnetic_order": "ferromagnetic", "kind_of_order_is_decided_in_this_method": false}, "notes_on_the_results": {"notes": ["By Löwdin's projections, O's p orbital along the axis of Vzz holds 1.75 electrons, and the two across it 1.45 each on average. These counts move charge from anions to cations, so they compare only between sites with like neighbours, and to about 0.03 electron. In our tests such counts followed large changes of a gradient, but not always those of about 10%.", "Where the asymmetry is near 1, Vzz's sign and axis say little.", "The remaining notes are on the crystal's structure and ground state.", "The magnetic order is undecided, since the runs disagree on how the lowest states rank.", "The electrons with a U may settle in several states, and this is the lowest that a search found in this cell."]}, "run_times": {"this_property": ["r²SCAN+U single point with electric field gradients (32 atoms, 112 k-points, spin-polarised): 2.2 min on 16 vCPUs (Intel Xeon).", "r²SCAN+U single point (32 atoms, 112 k-points, spin-polarised): 73 s on 16 vCPUs (AMD EPYC).", "Together these used 54 vCPU-minutes."]}}